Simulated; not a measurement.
{"formula": "Sn3Sb2Te", "space_group": "Fddd", "property": "orbital make-up of the electronic states", "method": {"name": "r²SCAN+rVV10, with Löwdin's projections of the states", "program": "our DFT code", "known_error": "In our tests on 61 crystals, our DFT code and VASP agreed within 0.05 eV on a centre and 1 point on a share nine times in ten, but another choice of orbitals often changes a share by 10 to 60% of itself, and typically moves a centre by 0.1 eV, or by 0.3 for an early metal's d and 0.7 for a metal's p."}, "notes": ["Our DFT code projects the states on free atoms' orbitals, made orthogonal by Löwdin's method, and our own script averages over energy, so counts and shares are approximate.", "A shell's centre is the mean energy of the middle 80% of its filled states, over all its element's atoms, and its marks are the means around their 10% and 90% points. Its count includes its share of the bonds, so a formally empty shell has one too.", "Energies are from the Fermi level, and states are counted down to −17 eV. A shell may have gaps between its marks, so its centre is a mean and needn't be a level. Weight in a distant band can pull a mark far out, and the centre too.", "Densities of states are of both spins, and are converged to about 5%, except beside narrow peaks and in dips. Those at the Fermi level are averaged over about 0.1 eV, so beside a steep edge they take in its tail.", "The rest of the states lies in shells that aren't named, such as most elements' outer s, or in no orbital, as between the atoms.", "These states are calculated without spin–orbit coupling, which would split Sb 5p, Sn 5p and Te 5p."], "structure": {"origin_choice": 2, "cell": {"a": 8.702, "b": 12.34, "c": 26.093}, "sites": [["Sn", "16e", 0.3655, 0.125, 0.125], ["Sn", "32h", 0.1201, 0.3706, 0.2066], ["Sb", "16g", 0.125, 0.125, 0.04], ["Sb", "16g", 0.125, 0.125, 0.3766], ["Te", "16g", 0.125, 0.125, 0.5415]], "relaxed_in": "r²SCAN+rVV10", "starting_structure": "a calculated one from the Alexandria database"}, "values": {"filled_shells": {"Sn 5s": {"electrons_per_atom": 1.7, "centre_eV": -6.76, "lower_mark_eV": -10.4, "upper_mark_eV": -1.7}, "Sn 5p": {"electrons_per_atom": 2.2, "centre_eV": null, "lower_mark_eV": null, "upper_mark_eV": -0.9}, "Sb 5s": {"electrons_per_atom": 1.6, "centre_eV": -9.25, "lower_mark_eV": -11.1, "upper_mark_eV": -4.4}, "Sb 5p": {"electrons_per_atom": 3.4, "centre_eV": -2.97, "lower_mark_eV": -7.3, "upper_mark_eV": -0.7}, "Te 5s": {"electrons_per_atom": 1.8, "centre_eV": -11.54, "lower_mark_eV": -12.5, "upper_mark_eV": -6.6}, "Te 5p": {"electrons_per_atom": 4.2, "centre_eV": -3.14, "lower_mark_eV": -6.6, "upper_mark_eV": -1.0}}, "states_at_the_fermi_level_per_eV_per_atom": 0.46, "mean_states_per_eV_per_atom_in_ranges_from_the_fermi_level": {"−1.5 to 0 eV": 0.5, "−0.3 to 0 eV": 0.46, "0 to 0.3 eV": 0.48, "0 to 1.5 eV": 0.36}, "shares_at_the_fermi_level_percent": {"Sb 5p": 34, "Sn 5p": 27, "Sn 5s": 18, "Te 5p": 16, "Sb 5s": 2, "Te 5s": 1, "the rest": 3}, "states_at_the_fermi_level_per_eV_per_atom_of_its_element": {"Sn 5s": 0.16, "Sn 5p": 0.25, "Sb 5s": 0.027, "Sb 5p": 0.47, "Te 5s": 0.019, "Te 5p": 0.43}}, "ground_state": {"method": "r²SCAN+rVV10", "program": "our DFT code", "energy_above_hull_meV_per_atom": 24, "magnetic_order": "none"}, "notes_on_the_results": {"notes": ["Part of Sn 5p lies far down, among the s bands, which pull its lower mark down to −10.1 eV, and can pull its centre too, which comes out at −3.65 eV, so neither is given as a value.", "Within 1.5 eV of the Fermi level the density of states, per eV and atom and averaged over about 0.1 eV, is highest (0.64) at −1.45 eV. Within 1.5 eV of the Fermi level it is lowest (0.13) at +0.95 eV."]}, "run_times": {"this_property": ["Our DFT code, r²SCAN+rVV10 single point with density of states (24 atoms, 5×5×5 k-mesh, 10×10×10 k-mesh for the density of states): 5.7 min on 16 vCPUs (Intel Xeon)."]}}